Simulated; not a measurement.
{"material": "amorphous SiO₂/largely crystalline HfO₂ with an oxide layer of 75% Nb and 25% Sr", "family": "dipole layers between amorphous silica and largely crystalline hafnia", "design": {"dopant": "Sr", "codopant": "Nb", "share": 75}, "added_cations_1e14_per_cm2": {"Nb": 5.44, "Sr": 1.81}, "method": "Learned potentials made this structure. NEP89 quenched the two films, and PET-MAD relaxed them, and then, with every mass set to 25 u, melted the middle of the stack at 5000 K, held it at 3200 K for 4.5 ps, cooled it to 1400 K in 9 ps and then to 100 K, and relaxed it. r²SCAN at 500 eV (PAW, Γ point, dipole correction) then relaxed it for up to 12 steps, towards 0.12 eV/Å. Atoms tagged 0 stayed where the potentials put them, and those tagged 2 moved as one body. The undoped stacks' and crystalline oxides' values were calculated beforehand in the DFT code, with the same PAW files. A threshold shift is the vacuum step of a blank, which is the same stack with a layer of HfO₂, less this stack's.", "check_against_measurements": "This method missed its check: for six elements, differences between mean shifts were 0.32 V off, where 0.25 was allowed and predicting no change gives 0.44. That supports a large change's direction, and not its size. The other quantities are unchecked. No measured shift was compared for Nb. Measured with Sr alone, in other stacks: the most negative of five caps of unknown dose (Kirsch et al., Applied Physics Letters, 2008), whose shifts were 0.25 to 0.6 V in size (Sivasubramani et al., VLSI Symposium 2007).", "limits": "There is no silicon channel, gate metal or fixed charge, and the layer was put at the interface by hand. The potentials have no explicit long-range electrostatics. PET-MAD's energies favour large dipoles more than r²SCAN's do, so it probably exaggerates differences between layers. The slab's free faces can set its gap. The melt's height is fixed by an assumed volume for each oxide, which the added thickness mostly repeats.", "note": "This is one small glass. Its step scatters from glass to glass by 0.6 to 1.2 V, depending on the layer, so only the mean of many is a prediction. A state's shares are as the DFT code divides it among the atoms, and another division would give other shares.", "zero_of_the_shifts": "The blank only adds HfO₂ to HfO₂, which should shift nothing, yet its vacuum step lies 0.26 ± 0.05 V from that of the stack with no layer, for an unknown cause. So the zero of these shifts is unsure by about that much, and those from the blank were mostly more negative than the measured ones.", "threshold_shift_of_all_cells_V": {"mean": -0.516, "standard_error": 0.071, "cells": 128, "mean_from_the_stack_with_no_layer": -0.252}, "r2SCAN": {"vacuum_step_hafnia_less_silica_eV": -0.436, "slab_gap_eV": 3.018, "highest_filled_state_shares": {"Si": 0.0, "O": 0.95, "Hf": 0.04, "Nb": 0.01, "Sr": 0.0}, "lowest_empty_state_shares": {"Si": 0.01, "O": 0.32, "Hf": 0.05, "Nb": 0.62, "Sr": 0.0}, "threshold_shift_V": -1.966, "largest_force_left_eV_per_angstrom": 0.097, "dopants": {"Nb": {"effective_coordination_number": 5.05, "oxygen_bond_angstrom": 1.939, "share_of_its_oxygens_on_Si": 0.29, "share_of_its_oxygens_on_Hf": 0.64}, "Sr": {"effective_coordination_number": 4.82, "oxygen_bond_angstrom": 2.556, "share_of_its_oxygens_on_Si": 0.45, "share_of_its_oxygens_on_Hf": 0.55}}, "Si_O_Si_bridges": 43, "oxygens_on_one_Si": 10, "O_O_bonds": 0}, "structure_from_the_learned_potentials": {"cell_angstrom": [10.5, 10.5, 30.0], "elements": "Si O O O O O Si Si Si O O Si O O O O Si O Si O O Si Si O O O Si O O Si O O Si Si O Si O Si O O Si Si Si O O O O O Si O O O O O O O O O Si O O O Si O Si O Si O O O Si O Hf Hf Hf O O O O O O O O O O O O Hf Hf Hf O O Hf Hf Hf O Hf Hf O Hf Hf O O O O O Hf O O O Hf Hf O Hf O O O Hf O Hf O O O O O O O O Hf O O O O O O Hf Hf Hf O Hf O O O O O O O O Nb O O O Nb O O Nb Nb O Nb O O Sr O Sr O Nb O O O", "tags": "1110001011101001010110000001010001111000110010010101001010110110100101012222112221122111111211222121212111221111211122122111122222122121222111221111111111111111111111111", "positions_angstrom": [[9.992, 6.478, 11.066], [9.151, 5.476, 10.095], [4.09, 10.191, 9.978], [1.648, 9.165, 5.852], [3.771, 7.743, 5.475], [7.476, 1.032, 6.116], [2.79, 2.538, 12.674], [8.667, 5.42, 8.529], [4.358, 4.242, 14.713], [1.947, 9.313, 11.454], [5.847, 3.963, 11.182], [5.131, 8.196, 6.262], [10.004, 9.272, 12.677], [7.151, 5.95, 8.409], [3.136, 3.356, 7.418], [5.863, 6.613, 11.522], [9.757, 3.975, 6.506], [5.204, 2.927, 15.196], [4.71, 3.02, 7.39], [3.926, 2.319, 11.526], [1.962, 4.403, 9.514], [0.182, 9.459, 6.468], [2.316, 7.725, 6.171], [6.136, 0.165, 8.138], [9.752, 8.157, 6.131], [8.655, 4.036, 7.695], [6.038, 0.501, 6.578], [10.325, 7.959, 10.485], [9.465, 2.635, 5.701], [2.058, 4.716, 11.074], [4.958, 1.707, 6.452], [1.26, 6.576, 5.752], [10.224, 6.617, 6.316], [3.46, 9.044, 10.966], [3.079, 3.601, 13.904], [5.244, 2.576, 10.554], [5.034, 7.852, 18.476], [5.891, 5.716, 7.42], [1.317, 1.88, 8.719], [0.708, 3.971, 7.223], [5.716, 10.381, 9.696], [5.13, 5.233, 11.934], [0.189, 0.71, 8.878], [9.818, 6.382, 7.888], [7.205, 8.482, 12.859], [0.458, 9.828, 8.044], [9.933, 0.17, 5.753], [6.117, 1.204, 10.602], [9.016, 1.282, 6.469], [1.596, 3.384, 11.924], [6.062, 6.858, 6.246], [10.485, 0.193, 10.404], [9.345, 1.273, 8.09], [4.539, 5.926, 8.311], [3.488, 7.645, 10.121], [2.402, 7.455, 7.781], [9.263, 6.543, 12.506], [9.585, 5.311, 5.578], [0.306, 9.33, 11.271], [3.537, 5.2, 11.512], [4.741, 8.423, 7.832], [4.535, 8.787, 12.187], [8.198, 5.864, 16.171], [5.104, 2.772, 8.934], [6.049, 8.232, 11.769], [5.697, 9.625, 5.755], [1.774, 3.389, 8.288], [0.949, 5.811, 11.499], [5.662, 4.224, 6.82], [5.179, 5.076, 13.563], [3.788, 7.325, 8.588], [6.404, 9.049, 10.372], [4.438, 4.594, 24.086], [7.938, 9.846, 24.104], [6.188, 1.929, 22.989], [7.938, 0.814, 22.711], [2.678, 7.92, 20.727], [9.541, 9.884, 20.667], [6.19, 8.552, 24.473], [4.439, 3.341, 22.501], [7.942, 8.596, 22.518], [0.482, 2.306, 18.533], [4.19, 10.317, 15.017], [6.186, 5.741, 24.518], [6.185, 0.495, 24.525], [0.265, 7.949, 18.672], [2.64, 2.175, 20.801], [9.956, 3.241, 16.978], [0.16, 8.296, 16.641], [4.512, 8.689, 20.35], [4.285, 5.369, 18.67], [4.438, 0.813, 22.704], [9.694, 6.158, 19.158], [1.144, 3.802, 20.409], [4.438, 9.848, 24.101], [0.938, 0.815, 22.704], [0.938, 4.595, 24.091], [8.11, 3.469, 20.358], [4.44, 8.593, 22.517], [2.733, 1.41, 18.877], [7.937, 4.594, 24.089], [6.963, 0.422, 14.957], [2.688, 0.498, 24.522], [6.24, 9.896, 20.709], [3.056, 1.365, 16.771], [4.083, 10.38, 19.347], [2.69, 7.184, 22.998], [9.685, 3.302, 24.464], [9.739, 4.748, 20.689], [9.759, 2.165, 20.869], [4.313, 3.799, 20.278], [0.844, 8.763, 20.409], [9.691, 8.554, 24.474], [7.881, 8.681, 20.399], [8.618, 1.747, 16.57], [7.948, 1.891, 19.109], [7.939, 6.069, 22.706], [9.687, 1.932, 22.993], [2.619, 3.54, 18.722], [9.69, 7.185, 22.999], [2.69, 5.742, 24.519], [1.291, 0.001, 19.499], [0.572, 1.825, 15.585], [9.693, 7.4, 20.883], [2.731, 4.793, 20.993], [2.689, 3.302, 24.456], [0.934, 3.342, 22.507], [9.689, 0.497, 24.525], [2.688, 1.931, 22.987], [7.938, 3.342, 22.504], [6.062, 7.335, 20.797], [9.688, 5.742, 24.519], [0.94, 6.067, 22.705], [1.074, 5.412, 18.938], [0.938, 8.592, 22.517], [6.103, 0.928, 19.396], [0.938, 9.849, 24.1], [6.189, 7.184, 22.997], [6.187, 3.3, 24.458], [9.745, 0.787, 19.276], [6.226, 2.286, 20.918], [6.805, 5.769, 17.081], [4.44, 6.067, 22.7], [2.688, 8.554, 24.471], [8.924, 4.298, 18.394], [2.357, 1.19, 13.427], [7.818, 9.952, 18.631], [1.998, 6.958, 16.975], [8.111, 0.013, 16.698], [6.349, 4.721, 20.022], [3.818, 5.206, 15.885], [7.83, 6.75, 14.859], [2.005, 0.769, 15.332], [6.074, 0.517, 17.279], [7.837, 7.11, 19.089], [5.387, 1.052, 15.608], [2.438, 5.176, 17.537], [9.36, 6.654, 17.036], [8.896, 8.032, 13.81], [0.004, 7.388, 14.729], [1.167, 4.316, 16.428], [0.389, 5.09, 14.117], [8.941, 4.503, 15.642], [3.943, 8.044, 16.129], [1.647, 9.487, 15.774], [6.049, 6.238, 18.81], [8.841, 9.143, 15.505], [4.672, 2.288, 18.912], [9.952, 10.177, 17.413]]}, "structure_after_r2SCAN": {"cell_angstrom": [10.5, 10.5, 30.0], "elements": "Si O O O O O Si Si Si O O Si O O O O Si O Si O O Si Si O O O Si O O Si O O Si Si O Si O Si O O Si Si Si O O O O O Si O O O O O O O O O Si O O O Si O Si O Si O O O Si O Hf Hf Hf O O O O O O O O O O O O Hf Hf Hf O O Hf Hf Hf O Hf Hf O Hf Hf O O O O O Hf O O O Hf Hf O Hf O O O Hf O Hf O O O O O O O O Hf O O O O O O Hf Hf Hf O Hf O O O O O O O O Nb O O O Nb O O Nb Nb O Nb O O Sr O Sr O Nb O O O", "tags": "1110001011101001010110000001010001111000110010010101001010110110100101012222112221122111111211222121212111221111211122122111122222122121222111221111111111111111111111111", "positions_angstrom": [[10.064, 6.504, 11.003], [9.204, 5.471, 10.071], [4.139, 10.217, 9.99], [1.648, 9.165, 5.852], [3.771, 7.743, 5.475], [7.476, 1.032, 6.116], [2.891, 2.565, 12.597], [8.667, 5.42, 8.529], [4.537, 4.275, 14.6], [1.991, 9.332, 11.43], [5.967, 3.988, 11.1], [5.131, 8.196, 6.262], [10.043, 9.319, 12.608], [7.151, 5.95, 8.409], [3.136, 3.356, 7.418], [5.948, 6.644, 11.385], [9.757, 3.975, 6.506], [5.451, 3.014, 15.074], [4.71, 3.02, 7.39], [4.01, 2.363, 11.444], [1.982, 4.423, 9.481], [0.182, 9.459, 6.468], [2.316, 7.725, 6.171], [6.136, 0.165, 8.138], [9.752, 8.157, 6.131], [8.655, 4.036, 7.695], [6.038, 0.501, 6.578], [10.386, 7.985, 10.414], [9.465, 2.635, 5.701], [2.147, 4.768, 11.026], [4.958, 1.707, 6.452], [1.26, 6.576, 5.752], [10.224, 6.617, 6.316], [3.505, 9.06, 10.962], [3.263, 3.567, 13.836], [5.341, 2.599, 10.524], [5.226, 7.975, 18.274], [5.891, 5.716, 7.42], [1.317, 1.88, 8.719], [0.708, 3.971, 7.223], [5.76, 10.405, 9.699], [5.24, 5.267, 11.824], [0.189, 0.71, 8.878], [9.818, 6.382, 7.888], [7.26, 8.499, 12.795], [0.458, 9.828, 8.044], [9.933, 0.17, 5.753], [6.207, 1.225, 10.58], [9.016, 1.282, 6.469], [1.695, 3.457, 11.904], [6.062, 6.858, 6.246], [10.514, 0.216, 10.396], [9.345, 1.273, 8.09], [4.539, 5.926, 8.311], [3.497, 7.667, 10.11], [2.402, 7.455, 7.781], [9.329, 6.561, 12.426], [9.585, 5.311, 5.578], [0.357, 9.343, 11.228], [3.641, 5.229, 11.411], [4.741, 8.423, 7.832], [4.6, 8.773, 12.151], [8.355, 5.896, 16.046], [5.104, 2.772, 8.934], [6.118, 8.246, 11.709], [5.697, 9.625, 5.755], [1.774, 3.389, 8.288], [1.042, 5.871, 11.423], [5.662, 4.224, 6.82], [5.307, 5.131, 13.439], [3.788, 7.325, 8.588], [6.462, 9.071, 10.321], [4.633, 4.735, 23.874], [8.133, 9.988, 23.892], [6.382, 2.071, 22.777], [8.133, 0.956, 22.499], [2.877, 8.056, 20.52], [9.745, 10.007, 20.483], [6.384, 8.693, 24.261], [4.634, 3.482, 22.289], [8.136, 8.737, 22.306], [0.686, 2.406, 18.344], [4.367, 10.431, 14.822], [6.38, 5.882, 24.306], [6.379, 0.637, 24.313], [0.463, 8.046, 18.474], [2.839, 2.3, 20.589], [10.159, 3.331, 16.814], [0.336, 8.357, 16.466], [4.702, 8.82, 20.139], [4.454, 5.498, 18.484], [4.633, 0.955, 22.492], [9.877, 6.267, 18.975], [1.314, 3.915, 20.212], [4.632, 9.989, 23.888], [1.132, 0.956, 22.492], [1.132, 4.737, 23.879], [8.296, 3.588, 20.152], [4.635, 8.735, 22.305], [2.925, 1.516, 18.68], [8.131, 4.735, 23.877], [7.171, 0.505, 14.774], [2.882, 0.639, 24.31], [6.43, 10.013, 20.5], [3.247, 1.441, 16.583], [4.273, 10.499, 19.134], [2.884, 7.325, 22.786], [9.879, 3.443, 24.252], [9.909, 4.883, 20.512], [9.964, 2.304, 20.652], [4.494, 3.908, 20.082], [1.043, 8.876, 20.207], [9.886, 8.696, 24.262], [8.083, 8.804, 20.196], [8.817, 1.842, 16.395], [8.139, 1.988, 18.92], [8.133, 6.211, 22.494], [9.882, 2.074, 22.781], [2.809, 3.642, 18.506], [9.884, 7.326, 22.787], [2.884, 5.884, 24.307], [1.487, 0.107, 19.298], [0.755, 1.897, 15.413], [9.889, 7.53, 20.672], [2.909, 4.906, 20.769], [2.884, 3.444, 24.244], [1.128, 3.483, 22.295], [9.884, 0.638, 24.313], [2.883, 2.072, 22.775], [8.132, 3.483, 22.292], [6.245, 7.453, 20.583], [9.882, 5.884, 24.307], [1.134, 6.208, 22.493], [1.243, 5.5, 18.732], [1.133, 8.734, 22.305], [6.287, 1.054, 19.203], [1.133, 9.99, 23.888], [6.383, 7.326, 22.785], [6.381, 3.441, 24.246], [9.943, 0.894, 19.1], [6.409, 2.415, 20.706], [6.981, 5.797, 16.962], [4.634, 6.208, 22.488], [2.883, 8.696, 24.259], [9.116, 4.379, 18.227], [2.435, 1.184, 13.246], [8.041, 10.047, 18.451], [2.169, 7.042, 16.756], [8.32, 0.11, 16.528], [6.531, 4.842, 19.852], [3.99, 5.256, 15.742], [7.924, 6.781, 14.757], [2.179, 0.827, 15.172], [6.282, 0.58, 17.094], [8.026, 7.226, 18.894], [5.598, 1.127, 15.43], [2.621, 5.267, 17.362], [9.537, 6.704, 16.864], [8.979, 8.053, 13.732], [0.132, 7.429, 14.564], [1.346, 4.399, 16.233], [0.509, 5.129, 13.991], [9.094, 4.553, 15.479], [4.124, 8.154, 15.964], [1.821, 9.546, 15.604], [6.232, 6.355, 18.66], [8.968, 9.166, 15.383], [4.866, 2.408, 18.699], [10.151, 10.271, 17.208]]}, "run_times": ["melt and quench of 2 cells with the learned potential PET-MAD, 64 runs (169 atoms): 2,205 to 4,944 s each on 4 vCPUs (AMD EPYC, Intel Xeon).", "r²SCAN relaxation, 128 runs (169 atoms): 111 to 1,099 s each on 16 vCPUs (AMD EPYC, Intel Xeon).", "HSE06 single point, 4 runs (169 atoms): 455 to 618 s each on 16 vCPUs (AMD EPYC)."]}